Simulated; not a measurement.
{"formula": "Mn2Sb", "space_group": "P4/nmm", "property": "relaxed structure and formation energy", "method": {"name": "r²SCAN", "program": "dft", "known_error": "On magnetic metals in our tests, it missed measured formation enthalpies by 0.08 eV per atom and volumes by 2% on average. Its competing phases and elements may have used one too. Put on one zero, their energies agreed within 0.13 meV per atom in nine of ten, but about one magnetic run in fifty ended in another state."}, "notes": ["A learned potential took the relaxation's first steps, and DFT finished it. No distortion of lower symmetry was looked for, except any that an order of spins or orbitals brings, so the crystal may be unstable against one.", "The values with spin–orbit coupling rest on a further run, with no atom moved and the spins started along c. All the others leave it out.", "The hull is built from a list of measured and predicted phases of these elements, in the same method. Most of those were relaxed by a learned potential and then loosely by DFT, which in a few left the potential's cell as it was.", "In our tests the cohesive energies of 22 transition metals missed by 0.4 eV per atom on average, and a compound carries its elements' errors in proportion.", "The states at the Fermi level are averaged over about 0.1 eV.", "A label such as Mn1 counts that element's sites, in the structure's order.", "r²SCAN can give a metal moments that are too large, or that the real one lacks, and can choose the wrong order.", "r²SCAN's large moments on Mn made several metals' volumes over 5% too large in our tests."], "caution": "Some of these results are doubtful; see the notes after them.", "structure": {"origin_choice": 2, "cell": {"a": 4.169, "c": 6.505}, "sites": [["Mn", "2a", 0.75, 0.25, 0], ["Mn", "2c", 0.25, 0.25, 0.2885], ["Sb", "2c", 0.25, 0.25, 0.7204]], "relaxed_in": "r²SCAN", "before_relaxation": {"source": "a measured one from the Crystallography Open Database", "space_group": "P4/nmm", "origin_choice": 2, "cell": {"a": 4.078, "c": 6.557}, "sites": [["Mn", "2a", 0.75, 0.25, 0], ["Mn", "2c", 0.25, 0.25, 0.2897], ["Sb", "2c", 0.25, 0.25, 0.7207]]}}, "values": {"formation_energy_eV_per_atom": -0.17, "energy_above_hull_meV_per_atom": 0, "cohesive_energy_eV_per_atom": 3.17, "band_gap_eV": 0.0, "states_at_fermi_level_per_eV_per_atom": 0.53, "unenhanced_sommerfeld_coefficient_mJ_per_K2_per_mol_of_atoms": 1.25, "density_g_per_cm3": 6.8, "volume_Å3_per_atom": 18.84, "magnetic_order": "ferrimagnetic", "kind_of_order_is_decided_in_this_method": false, "net_moment_μB_per_formula_unit": 0.88, "formation_energy_with_spin_orbit_eV_per_atom": -0.168, "band_gap_with_spin_orbit_eV": 0.0, "states_at_fermi_level_with_spin_orbit_per_eV_per_atom": 0.54, "dimensions_of_bonding": 3, "is_polar": false, "nearest_neighbours_Å": {"Mn–Sb": 2.77, "Mn–Mn": 2.8}, "neighbours": {"Mn1": "4 Sb at 2.77 Å and 8 Mn (4 at 2.80 and 4 at 2.95 Å) [cuboctahedron]", "Mn2": "4 Mn at 2.80 Å and 5 Sb (1 at 2.81 and 4 at 2.95 Å)", "Sb": "9 Mn (4 at 2.77, 1 at 2.81 and 4 at 2.95 Å)"}, "lowest_mixture_of_other_formulas": [{"formula": "Mn3Sb", "space_group": "Cmcm", "share_of_atoms": 0.667, "formation_energy_eV_per_atom": -0.133, "structure_is_by_analogy": true}, {"formula": "MnSb", "space_group": "P6_3/mmc", "share_of_atoms": 0.333, "formation_energy_eV_per_atom": -0.235, "structure_is_from": "the Materials Project"}], "energy_above_that_mixture_meV_per_atom": -2}, "measured": ["Measured at an unlisted temperature: a = 4.078 Å and c = 6.557 Å (Zeitschrift für Kristallographie 171, 23, 1985; COD 9008320). The relaxed volume is 3.7% larger. In the measured cell, the relaxed fractional coordinates put every atom within 0.01 Å of its measured place.", "The measured enthalpy of formation is −0.095 ± 0.015 eV per atom, at 298 K, by direct synthesis calorimetry, taken here to be of the form with space group P4/nmm (Meschel and Nash, Journal of Alloys and Compounds, 2020).", "The measured magnetic order is ferrimagnetic (quoted by Zhang et al., arXiv:2607.21894, 2026).", "The measured net moment is about 1.74 μB per formula unit, on a bulk sample (quoted by Chen et al., Acta Materialia, 2023).", "The measured ordered moment of its Mn atoms is 3.87 μB, the larger of two Mn sites' moments, by neutron diffraction (quoted by Shen et al., Journal of Alloys and Compounds, 2021).", "The measured Curie temperature is 550 K (quoted by Zhang et al., arXiv:2607.21894, 2026).", "The measured direction of the moments is in the basal plane, turning to c above about 240 K (quoted by Regnat et al., arXiv:1804.03223, 2018).", "The measured melting point is 1174 K, by differential thermal analysis (Kainzbauer et al., Journal of Phase Equilibria and Diffusion, 2016).", "A measured enthalpy of formation is usually for about 298 K, and from the elements in their standard states. It includes zero-point motion and the heat that the compound and its elements take up from 0 K, which a calculated formation energy leaves out.", "A real order can be non-collinear, or repeat over a longer distance than any of the few arrangements that are calculated.", "A measured moment includes the orbital part, which a calculation without spin–orbit coupling leaves out.", "An ordered moment that is measured by neutrons includes the orbital part, and in an antiferromagnet is lowered by zero-point fluctuations of the spins, while a calculated one is the spin within a sphere.", "Measured: density 7 g/cm³ (tetragonal, 298 K).", "Measured: density 7 g/cm³.", "Measured: formation enthalpy -27.6 kJ/mol, or -0.09535 eV/atom (powder, 298 K, high-temperature direct synthesis calorimetry).", "Measured: formation enthalpy -7.8 kcal/mol (298 K).", "Measured: saturation moment per atom 0.633 μB.", "Measured: saturation moment per atom 0.553 μB (polycrystal, SQUID magnetometry).", "Measured: saturation moment per atom 0.624 μB.", "Measured: volume 18.17 Å³/atom (diffraction)."], "notes_on_the_results": {"notes": ["The formation energy is relative to antiferromagnetic δ-Mn (lower in r²SCAN than its usual form) and rhombohedral Sb.", "Learned potentials relaxed some other structures of this formula and put them higher, and DFT didn't calculate them, so one may still be lower.", "The magnetic order is undecided, since the lowest states are too close to rank with confidence."]}, "run_times": {"relaxation_and_ground_state": ["r²SCAN single point, 20 runs (spin-polarised): from 8 s (6 atoms, 96 k-points) to 20 s (6 atoms, 384 k-points, light settings) on 4 vCPUs (AMD EPYC), summing to 4.5 min.", "r²SCAN single point, 8 runs (12 atoms, spin-polarised): from 7 s (196 k-points, light settings) to 10 s (200 k-points, light settings) on 16 vCPUs (AMD EPYC), summing to 71 s.", "r²SCAN relaxation, 5 runs (spin-polarised): from 8 s (6 atoms, 384 k-points, 7 steps) to 23 s (12 atoms, 168 k-points, 8 steps) on 16 vCPUs, summing to 65 s.", "r²SCAN single point with band energies (6 atoms, 784 k-points, bands at 186 k-points, spin-polarised): 12 s on 16 vCPUs (AMD EPYC).", "r²SCAN single point with density of states (6 atoms, 245 k-points, 1,960-point k-mesh for the density of states, spin-polarised): 7 s on 16 vCPUs (AMD EPYC).", "r²SCAN+SOC single point with density of states (6 atoms, 245 k-points, 1,960-point k-mesh for the density of states): 48 s on 16 vCPUs (AMD EPYC).", "Together these used 72 vCPU-minutes."]}}